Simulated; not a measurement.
{"formula": "ScCuSi", "space_group": "P-62m", "property": "Seebeck coefficient against doping and temperature", "of": {"carriers": "holes"}, "method": {"name": "Boltzmann equation at a constant relaxation time, on HSE06's bands with spin–orbit coupling, as our own script fitted them to its levels and r²SCAN's", "program": "The DFT code and BoltzTraP2 26.3.1", "known_error": "In our tests on five undoped semimetals at 300 K, it had the wrong sign in two, and missed the measured coefficients by 8 to 79 μV/K, while it gave another, Fe₂VAl, a false gap of about 1 eV. In later tests with the DFT code on ScAs and WSi₂, whose bands overlap by over 1 eV, it had the right signs, and missed their small coefficients by up to 7 μV/K. Our only test on a doped crystal whose bands overlap by over 0.1 eV in r²SCAN was Cu₃SbSe₄, which is really a semiconductor, and there it missed measured coefficients by up to 370 μV/K."}, "notes": ["Each mass is that of one parabolic band with as many holes and the same conductivity or Seebeck coefficient. Those are of the holes alone, and count the undoped crystal's own among them.", "The values without an axis are for grains of all orientations side by side.", "While one sign of carrier conducts, the coefficient depends on how the relaxation time changes with energy, and not on its length. The second set of values has scattering in proportion to the density of states, which in doped crystals missed measurements by more, nearly always falling short, and sometimes had the wrong sign. Among undoped semimetals it had the measured sign in CoSi, NbP, NbAs, TaAs and ScAs, but on r²SCAN's bands not in Fe₂VAl.", "Doping only moves the Fermi level in the static crystal's bands, which is crude at 10²¹ per cm³. Phonon drag and polarons are left out, and whether the crystal can be so doped or so heated isn't calculated."], "caution": "Some of these results are doubtful; see the notes after them.", "values": {"net_doping_per_cm3": [1e+18, 1e+19, 1e+20, 1e+21], "seebeck_coefficient_microvolt_per_K": {"300 K": [-9, -9, -10, -10], "600 K": [-16, -16, -16, -6], "900 K": [-14, -14, -14, 4]}, "seebeck_coefficient_with_scattering_by_density_of_states_microvolt_per_K": {"300 K": [-7, -7, -8, -6], "600 K": [-13, -13, -13, -4], "900 K": [-11, -11, -11, -4]}, "seebeck_coefficient_by_axis_microvolt_per_K": {"a": {"300 K": [-10, -10, -10, -6], "600 K": [-15, -15, -15, -1], "900 K": [-12, -12, -11, 10]}, "c": {"300 K": [-9, -9, -10, -14], "600 K": [-16, -17, -17, -9], "900 K": [-16, -16, -16, -1]}}, "conductivity_over_relaxation_time_1e18_per_ohm_m_s": {"300 K": [100, 100, 100, 84], "600 K": [100, 100, 100, 89], "900 K": [100, 100, 100, 95]}, "conductivity_over_relaxation_time_by_axis_1e18_per_ohm_m_s": {"a": {"300 K": [66, 66, 65, 57], "600 K": [66, 66, 65, 59], "900 K": [67, 67, 67, 64]}, "c": {"300 K": [180, 180, 170, 140], "600 K": [170, 170, 170, 150], "900 K": [170, 170, 170, 160]}}, "undoped_seebeck_coefficient_microvolt_per_K": {"300 K": -9, "600 K": -16, "900 K": -14}, "undoped_seebeck_coefficient_with_scattering_by_density_of_states_microvolt_per_K": {"300 K": -7, "600 K": -13, "900 K": -11}, "undoped_seebeck_coefficient_by_axis_microvolt_per_K": {"a": {"300 K": -10, "600 K": -15, "900 K": -12}, "c": {"300 K": -9, "600 K": -16, "900 K": -16}}, "undoped_conductivity_over_relaxation_time_1e18_per_ohm_m_s": {"300 K": 100, "600 K": 100, "900 K": 100}, "undoped_conductivity_over_relaxation_time_by_axis_1e18_per_ohm_m_s": {"a": {"300 K": 66, "600 K": 66, "900 K": 67}, "c": {"300 K": 180, "600 K": 170, "900 K": 170}}, "undoped_carriers_of_each_sign_per_cm3": {"300 K": 7.5e+20, "600 K": 7.8e+20, "900 K": 8.4e+20}, "fermi_level_below_the_valence_band_top_eV": {"300 K": [0.64, 0.64, 0.65, 0.77], "600 K": [0.64, 0.64, 0.65, 0.77], "900 K": [0.64, 0.64, 0.65, 0.77]}, "conductivity_mass_in_electron_masses": {"300 K": [0.44, 0.44, 0.45, 0.53], "600 K": [0.46, 0.46, 0.46, 0.54], "900 K": [0.47, 0.48, 0.48, 0.55]}, "seebeck_mass_in_electron_masses": {"300 K": [0.48, 0.48, 0.49, 0.66], "600 K": [0.53, 0.53, 0.54, 0.75], "900 K": [0.6, 0.6, 0.62, 0.84]}, "highest_power_factor_over_relaxation_time_1e10_W_per_m_K2_s": {"900 K": 0.13}, "doping_at_that_power_factor_per_cm3": {"900 K": 1e+21}, "seebeck_coefficient_at_that_power_factor_microvolt_per_K": {"900 K": 4}, "overlap_of_these_bands_eV": 0.83}, "structure": {"cell": {"a": 6.382, "c": 3.935}, "sites": [["Sc", "3f", 0.431, 0, 0], ["Cu", "3g", 0.758, 0, 0.5], ["Si", "1a", 0, 0, 0], ["Si", "2d", "1/3", "2/3", 0.5]], "relaxed_in": "r²SCAN", "starting_structure": "a calculated one from the Materials Project"}, "ground_state": {"method": "r²SCAN", "program": "dft", "energy_above_hull_meV_per_atom": 0, "magnetic_order": "none"}, "notes_on_the_results": {"notes": ["The bands are r²SCAN's, corrected by a fit to HSE06's own levels at 63 k-points. Near the edges the fit misses a point that is left out of it by about 19 meV, on average.", "The bands have an overlap of 0.83 eV, against an overlap of 0.70 eV in r²SCAN with spin–orbit coupling. A narrow gap or an overlap can change much with the method, and these results with it.", "Within 0.3 eV of their top, the valence bands have maxima at Γ (one valley, shared by 2 bands).", "BoltzTraP2 interpolated the bands from 634 k-points that symmetry leaves distinct, and misses further points in and around the overlap by about 3 meV.", "If the real crystal has a gap, even HSE06 may leave it too narrow or closed, since the structure was relaxed without one, which can move the bonds that set it.", "The undoped crystal's own electrons and holes change the coefficient by 10 μV/K or more up to 10²¹ per cm³ at 300 K, up to 10²¹ at 600 K and up to 10²¹ at 900 K, and the second set's often at heavier doping and lower temperature too. Those values, of which some even have their sign reversed, hang on the overlap, and on giving electrons and holes the same relaxation time.", "The undoped values hang on the overlap, and the coefficient above all on the assumption that electrons and holes have the same relaxation time.", "The highest power factor is sought among the dopings of 10¹⁷ to 10²¹ per cm³ that give the coefficient the carriers' own sign, and leave the Fermi level within 0.5 eV of the overlap. At 900 K it is still rising at one of those limits. At 300 and 600 K there is no such doping. At 900 K its coefficient is under 100 μV/K in size, so the carriers' own conduction of heat would leave a poor thermoelectric."]}, "run_times": {"this_property": ["r²SCAN+SOC single point with band energies, 9 runs (9 atoms, 539 k-points): from 17 s (bands at 37 k-points) to 48 s (bands at 125 k-points) on 16 vCPUs (AMD EPYC), summing to 4.7 min.", "Gaussian-process model of a hybrid's correction to the bands, 5 runs: 3 to 4 s each on 4 vCPUs (AMD EPYC), summing to 16 s.", "HSE06+SOC single point with band energies, 4 runs (9 atoms, 45 k-points, light settings): from 5.1 min (bands at 12 k-points) to 10 min (bands at 18 k-points) on 16 vCPUs (AMD EPYC), summing to 27 min.", "BoltzTraP2, band interpolation and Boltzmann transport (9 atoms, 20 bands, 634 irreducible k-points): 38 s on 4 vCPUs (AMD EPYC).", "BoltzTraP2, band interpolation and search for valleys (9 atoms, 20 bands, 634 irreducible k-points): 30 s on 4 vCPUs (AMD EPYC).", "Together these used 8.5 vCPU-hours."]}}